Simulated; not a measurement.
{"formula": "YMgPt6", "space_group": "P4/mmm", "property": "optical response and colour of a metal", "method": {"name": "r²SCAN", "program": "dft", "known_error": "In our tests on 21 metals, its reflectance near 633 nm missed the measured one by 4 percentage points in the median, but by 19 to 28 in copper, TiN and AuAl₂, and in an earlier test by 38 in VN."}, "notes": ["The spectrum is that of independent particles, without local fields or spin–orbit coupling. The free electrons' damping isn't calculated, but taken as 0.1 eV. The transitions between bands are smeared by 0.1 eV, and their lifetimes, which would smooth peaks and dips, are left out.", "A reflectance is a flat surface's at normal incidence, and the colour is that of its mirror reflection in daylight. They and ε are means over polarisations. The film is free-standing and has that mean ε, and the sunlight is AM1.5G. The sphere is far smaller than the wavelength, and a value for a range is a mean over photon energy. The dip is the lowest clear local minimum from 390 to 750 nm, and its place is only rough.", "The lowest plasmon is taken as the first energy at which ε₁ rises through zero with an ε₂ under 2, or under 5 if that zero is sharp. The strongest peak of energy loss can lie far higher. Over 8 eV ε₁ often grazes zero, so the plasmon can be many eV wide, and another zero could have counted. Its energy hasn't been tested against measurement."], "values": {"unscreened_plasma_energy_of_free_electrons_eV": 4.93, "least_unscreened_plasma_energy_over_polarisations_eV": 4.47, "polarisation_of_plasmon_and_onset": "across c", "lowest_plasmon_eV": 20.79, "interband_onset_eV": null, "reflectance_percent": {"450 nm": 67, "550 nm": 58, "633 nm": 50, "650 nm": 50}, "permittivity_at_633_nm": {"ε1": 7.1, "ε2": 21}, "dip_in_reflectance": {"wavelength_nm": 630, "reflectance_percent": 50}, "interband_ε2": {"0.5 eV": 53, "0.75 eV": 49, "1 eV": 36, "1.25 eV": 30, "1.5 eV": 23, "2 eV": 21, "3 eV": 14, "5 eV": 8.3}, "colour_CIELAB": {"L*": 80, "a*": -4, "b*": -8, "C*": 9}, "sunlight_absorbed_by_an_opaque_piece_percent": 38, "daylight_through_a_10_nm_film_percent": 15, "width_of_hyperbolic_range_eV": 0.0, "absorption_of_a_small_sphere_in_water_um2_per_um3": {"400 to 700 nm": 10, "700 to 1350 nm": 5.4}, "mean_interband_ε2_from_800_to_2500_nm": 38}, "structure": {"cell": {"a": 4.027, "c": 7.983}, "sites": [["Y", "1a", 0, 0, 0], ["Mg", "1b", 0, 0, 0.5], ["Pt", "1c", 0.5, 0.5, 0], ["Pt", "1d", 0.5, 0.5, 0.5], ["Pt", "4i", 0, 0.5, 0.2627]], "relaxed_in": "r²SCAN", "starting_structure": "a calculated one from the Alexandria database"}, "ground_state": {"method": "r²SCAN", "program": "dft", "energy_above_hull_meV_per_atom": 8, "magnetic_order": "none"}, "notes_on_the_results": {"notes": ["The free electrons' plasma energy is 4.93 eV (5.1 across c and 4.5 along c). The plasmon is given for light polarised across c, where the crystal conducts best. That polarisation's ε₁ first rises through zero at 1.62 eV, but with an ε₂ of 19 that is too damped to count as a plasmon. The lowest zero that is sharp, or has little loss, is the plasmon at 20.79 eV.", "Up to 8 eV, the mean ε₂ of the transitions between bands has a local peak of 36 at 2.4 eV. For light polarised across c, the ε₂ of the transitions between bands is already over 1 at 0.3 eV, the lowest energy that is looked at, so no onset is given. A clear window, in which it stays under 1 just above the plasmon, is looked for only where the plasmon lies under 5 eV.", "Between 0.5 and 5 eV, a small sphere of it in water absorbs with its most prominent peak at 1.74 eV, where its cross-section for each volume is 8.4 μm² per μm³ and ε is 3.7 + 19i for the polarisation that absorbs most. By 5 eV that cross-section has risen further, to 60. The sphere's plasmon needs ε₁ near −3.5 and a small ε₂.", "From 1.63 eV to 1.75 eV, ε₁ is negative for one polarisation and positive for another. But to count as hyperbolic it has to be larger in size than ε₂ in both, and no such range is 0.05 eV wide. Within that stretch it comes nearest at 1.67 eV, where ε is 1.7 + 19i across c and −1.8 + 23i along c."]}, "run_times": {"this_property": ["r²SCAN single point with independent-particle optics (8 atoms, 486 k-points, 141 bands, k·p interpolation between the k-points): 91 s on 4 vCPUs (AMD EPYC)."]}}